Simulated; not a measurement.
{"formula": "Hf5Mn4Rh", "space_group": "P4/mmm", "property": "electric field gradients and quadrupole couplings", "method": {"name": "r²SCAN", "program": "dft", "known_error": "In our tests on 74 crystals, none a known magnet or with a U, 83 quadrupole couplings lay typically 10% from the measured ones, but small ones can be far off, and in four salts with nearly degenerate d orbitals Fe's Mössbauer splittings were mostly 1.6 to 3 times too large."}, "notes": ["The gradients are for atoms at rest. Vzz is the tensor's principal value of largest size. A coupling is the size of eQVzz/h, for the isotope's tabulated quadrupole moment Q (Stone, IAEA, INDC(NDS)-0833, 2021). A site's number counts its element's sites in the structure's order.", "Spin–orbit coupling is left out, which can move the gradients at and beside Hf. In our tests it moved some heavy elements' by next to nothing, and Bi's in Bi₂Se₃ by over half.", "The gradients are those of the magnetic state, whose order, uneven filling of the orbitals or slight distortion can give a site a gradient or an asymmetry that the structure's symmetry forbids. Where it makes a site's atoms differ, the largest is given. An NQR line leaves out the hyperfine field of that order, which would split it.", "The remaining notes are on the crystal's structure and ground state.", "r²SCAN can give a metal moments that are too large, or that the real one lacks, and can choose the wrong order.", "r²SCAN's large moments on Mn made several metals' volumes over 5% too large in our tests."], "caution": "Some of these results are doubtful; see the notes after them.", "values": {"sites": {"Hf1": {"Vzz_1e21_V_per_m2": 3.01, "asymmetry": 0.0, "isotope": "177Hf", "quadrupole_coupling_size_MHz": 246, "highest_NQR_line_MHz": 52.6}, "Hf2": {"Vzz_1e21_V_per_m2": 1.02, "asymmetry": 0.0, "isotope": "177Hf", "quadrupole_coupling_size_MHz": 82.9, "highest_NQR_line_MHz": 17.8}, "Hf3": {"Vzz_1e21_V_per_m2": 0.4, "asymmetry": 0.0, "isotope": "177Hf", "quadrupole_coupling_size_MHz": 32.5, "highest_NQR_line_MHz": 6.97}, "Mn1": {"Vzz_1e21_V_per_m2": -0.77, "asymmetry": 0.0, "Vzz_axis": "along c", "isotope": "55Mn", "quadrupole_coupling_size_MHz": 6.16, "highest_NQR_line_MHz": 1.85}, "Mn2": {"Vzz_1e21_V_per_m2": 2.13, "asymmetry": 0.0, "Vzz_axis": "along c", "isotope": "55Mn", "quadrupole_coupling_size_MHz": 17.0, "highest_NQR_line_MHz": 5.1}, "Rh": {"Vzz_1e21_V_per_m2": -5.69, "asymmetry": 0.0}}}, "structure": {"cell": {"a": 3.192, "c": 16.241}, "sites": [["Hf", "1a", 0, 0, 0], ["Hf", "2g", 0, 0, 0.2099], ["Hf", "2g", 0, 0, 0.3969], ["Mn", "2h", 0.5, 0.5, 0.1027], ["Mn", "2h", 0.5, 0.5, 0.3035], ["Rh", "1d", 0.5, 0.5, 0.5]], "relaxed_in": "r²SCAN", "starting_structure": "a calculated one from the Alexandria database"}, "ground_state": {"method": "r²SCAN", "program": "dft", "energy_above_hull_meV_per_atom": 88, "magnetic_order": "antiferromagnetic"}, "notes_on_the_results": {"notes": ["By Löwdin's projections, Mn1's d orbitals hold 5.75 electrons, and dxy + dx²−y² − (dxz + dyz)/2 − dz² is 0.00, with z along the axis of Vzz; Mn2's d orbitals hold 6.02 electrons, and dxy + dx²−y² − (dxz + dyz)/2 − dz² is −0.03, with z along the axis of Vzz. These counts move charge from anions to cations, so they compare only between sites with like neighbours, and to about 0.03 electron. A positive imbalance makes Vzz more positive, but uneven p orbitals, which aren't counted, often outweigh it.", "At Hf1, Hf2, Hf3 and Rh, a coarser mesh of k-points may change the gradient by up to a quarter, or by 0.04 × 10²¹ V/m² where it is small."]}, "run_times": {"this_property": ["r²SCAN single point with electric field gradients, 2 runs (10 atoms, spin-polarised): 3.6 min (1,176 k-points) and 6.2 min (2,400 k-points) on 16 vCPUs (Intel Xeon).", "r²SCAN single point (10 atoms, 512 k-points, spin-polarised): 7.3 min on 4 vCPUs (Intel Xeon).", "Together these used 3.1 vCPU-hours."]}}